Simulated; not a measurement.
{"formula": "VF4", "space_group": "C2/m", "property": "Bader charges", "method": {"name": "r²SCAN+U+rVV10 (U = 1 eV on V), with Bader's analysis of the density", "program": "our DFT code", "known_error": "In our tests on over 100 crystals, our DFT code's and VASP's mean charges of an element differed by 0.01 e in the median, and by about 0.3 e at most, in perchlorates, where our DFT code's match a calculation with all the electrons."}, "notes": ["Sites are numbered by element in the order of the structure's list, and are given only where an element's atoms differ by 0.05 e or more.", "A Bader charge is not an oxidation state: in a salt it's usually smaller, and in an alloy it also counts how the atoms share the space.", "Our own script averages the atoms' charges, and gives any maximum of the density on a bond between two like atoms of a non-metal or metalloid to those atoms.", "The remaining notes are on the crystal's structure and ground state.", "In our tests on five chlorides and bromides, the gap in r²SCAN with a U was up to 1.5 eV too narrow. We have tested no fluoride, whose gap may be several eV too narrow.", "r²SCAN+U+rVV10 can choose the wrong magnetic order, or give one to a crystal that really has none.", "A U can give moments to a compound with one d electron that really has none, as it does the metal SrVO₃, and VO₂, whose ions really pair."], "caution": "The crystal's structure or ground state is in some doubt; see the notes after the results.", "structure": {"cell": {"a": 9.806, "b": 3.018, "c": 4.617, "beta": 116.52}, "sites": [["V", "2a", 0, 0, 0], ["F", "4i", 0.1174, 0, 0.4125], ["F", "4i", 0.3882, 0, 0.051]], "relaxed_in": "r²SCAN+U+rVV10 (U = 1 eV on V)", "starting_structure": "a calculated one from the Materials Project"}, "values": {"mean_charges_e": {"V": 2.41, "F": -0.6}, "charges_of_unlike_sites_e": {"F1": -0.55, "F2": -0.66}, "mean_basin_volumes_Å3": {"V": 6.9, "F": 13.6}}, "ground_state": {"method": "r²SCAN+U+rVV10", "program": "our DFT code", "energy_above_hull_meV_per_atom": 52, "magnetic_order": "ferromagnetic", "kind_of_order_is_decided_in_this_method": false}, "notes_on_the_results": {"notes": ["The remaining notes are on the crystal's structure and ground state.", "The crystal's relaxation began in space group P2_1/c with 20 atoms in the primitive cell, and ended within 0.03 Å of the higher symmetry of space group C2/m.", "The crystal lies 52 meV per atom above another structure of this formula, a measured one (COD 1539645) in space group P2_1/c.", "The magnetic order is undecided, since the lowest states are too close to rank with confidence."]}, "run_times": {"this_property": ["Our DFT code, r²SCAN+U+rVV10 single point with Bader charges (20 atoms, 144 k-points, spin-polarised): 70 s on 16 vCPUs (Intel Xeon)."]}}